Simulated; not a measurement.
{"material": "amorphous B₂Hf₂O₇ on SiGe₃", "family": "amorphous insulators on silicon, germanium and other cubic channels", "design": {"channel": "SiGe3", "host": "Hf", "guest": "B", "share": 0.5, "nitrogen": 0}, "what": "one periodic stack of amorphous B₂Hf₂O₇ and SiGe₃(001), with two interfaces", "formula": "Hf24B24Ge64O100Si24", "method": "A stack is periodic, with two abrupt interfaces on SiGe₃(001), and has no native oxide, interlayer, hydrogen or fixed charge. The insulator has just enough extra anions to take the electrons of the faces' cut bonds. The channel is an unstrained, ordered cell of eight atoms, and not a random alloy. The insulator was melted and quenched between the faces by the learned potential PET-MAD, with every mass set to 25 u, under restraints that keep the channel whole, its back bonds free of anions, the anions apart and the film unpolarised. Then r²SCAN relaxed it for up to about eight steps at one k-point, with the channel's inner planes held, and lined up the two sides by the potentials at their atoms. The insulator's edges are medians over 6 cells of the glass alone, which PET-MAD quenched and r²SCAN relaxed. They are from PBE0 with 1/ε∞ of exact exchange, in one snapshot of PET-MAD's zero-point and 300 K vibrations. The channel's edges are HSE06's at r²SCAN's lattice, with the valence edge raised as spin–orbit coupling raises r²SCAN's. The code is our DFT code, but for the channel's lattice and spin–orbit shift and the glass's ε∞, which are VASP's.", "check_against_measurements": {"summary": "This method failed its check, against internal photoemission from one group on 12 channels and photoemission from seven groups on silicon. Between channels, a change in the insulator's conduction edge over the channel's valence edge was 0.68 eV off (root mean square), where 0.5 was allowed and predicting no change gives 0.70. A change of insulator was 0.69 eV off for electrons, against 0.64, and 0.87 for holes, against 0.92. Without silica, both were about twice as far off as predicting no change. Against internal photoemission, the conduction edges of insulators other than silica lay 0.5 eV too low on silicon, on average, and 0.5 eV too high on germanium. Barriers for holes were 0.7 eV too high on average, and Al₂O₃'s and HfO₂'s on silicon 0.9 to 2.3 eV too high. Nine of the alloy channels weren't compared, SiGe among them. The channel's gap, which the barrier for electrons subtracts, is unchecked, as are the density, the permittivity and the bonds.", "properties": {}}, "caveats": ["The potential feels no long-range field, and it sets where the ions near the interface end up, and so the interface's dipole. Melting eight pairs again in r²SCAN moved their mean barriers by up to 0.7 eV, and the standard errors leave that out.", "A stack has a gap if r²SCAN gives it over 0.3 eV at its one k-point. The others are averaged in, and the mean is unsound if they are the majority.", "By our own rule, a cell is partly crystallised if its cations' strongest Bragg peak is over half a perfect crystal's. Glassy ones have 0.15 to 0.4 of it, and some lie between.", "The hybrid's gaps of these glasses can miss those of real films by about 2 eV either way. Silica's is 9.9 eV against a measured 8.9 (Afanas'ev and Stesmans, 2000)."], "this_stack": {"electron_barrier_ev": 3.101, "hole_barrier_ev": 3.405, "r2scan_gap_at_one_k_point_ev": 0.471}, "mean_of_all_stacks": {"electron_barrier_ev": 2.792, "hole_barrier_ev": 3.714, "percent_with_a_gap": 90.0}, "partly_crystallised": false, "strongest_bragg_peak_of_the_cations": 0.173, "mean_atom_of_the_channel_faces": {"bonds_to_insulator_anions": 1.938, "bonds_to_insulator_cations": 0.0, "bonds_along_the_face": 0.0, "share_with_under_four_bonds": 0.062}, "largest_force_left_ev_angstrom": 0.11, "quench_ps": 13.8, "structure_from_learned_potential": {"lattice_angstrom": [[11.229, 0.0, 0.0], [0.0, 11.229, 0.0], [0.0, 0.0, 31.658]], "sites_fractional": [["Ge", 0.9919, 0.9902, 0.4368], ["Ge", 0.255, 0.2675, 0.4318], ["Ge", 0.9847, 0.4767, 0.4367], ["Ge", 0.2595, 0.7678, 0.4455], ["Ge", 0.4756, 0.9769, 0.4423], ["Ge", 0.7648, 0.2844, 0.4443], ["Ge", 0.4726, 0.4586, 0.4502], ["Ge", 0.7734, 0.7867, 0.4507], ["Ge", 0.3717, 0.1168, 0.3961], ["Ge", 0.3717, 0.617, 0.4052], ["Ge", 0.8651, 0.1318, 0.3996], ["Ge", 0.8639, 0.6296, 0.4027], ["Si", 0.1216, 0.3804, 0.39], ["Si", 0.1304, 0.8744, 0.3957], ["Si", 0.6227, 0.382, 0.3994], ["Si", 0.6292, 0.8775, 0.4016], ["Si", 0.2475, 0.9981, 0.3529], ["Si", 0.2523, 0.5047, 0.3543], ["Si", 0.7464, 0.9995, 0.3561], ["Si", 0.7459, 0.5042, 0.3562], ["Ge", 0.9972, 0.2463, 0.3533], ["Ge", 0.9978, 0.747, 0.3563], ["Ge", 0.5025, 0.2497, 0.3559], ["Ge", 0.5025, 0.7465, 0.359], ["Ge", 0.1264, 0.1236, 0.3104], ["Ge", 0.3736, 0.3764, 0.3104], ["Ge", 0.1264, 0.6236, 0.3104], ["Ge", 0.3736, 0.8764, 0.3104], ["Ge", 0.6264, 0.1236, 0.3104], ["Ge", 0.8736, 0.3764, 0.3104], ["Ge", 0.6264, 0.6236, 0.3104], ["Ge", 0.8736, 0.8764, 0.3104], ["Ge", 0.0014, 0.9986, 0.265], ["Ge", 0.2486, 0.2514, 0.265], ["Ge", 0.0014, 0.4986, 0.265], ["Ge", 0.2486, 0.7514, 0.265], ["Ge", 0.5014, 0.9986, 0.265], ["Ge", 0.7486, 0.2514, 0.265], ["Ge", 0.5014, 0.4986, 0.265], ["Ge", 0.7486, 0.7514, 0.265], ["Ge", 0.3736, 0.1236, 0.2207], ["Ge", 0.3736, 0.6236, 0.2207], ["Ge", 0.8736, 0.1236, 0.2207], ["Ge", 0.8736, 0.6236, 0.2207], ["Si", 0.1264, 0.3764, 0.2207], ["Si", 0.1264, 0.8764, 0.2207], ["Si", 0.6264, 0.3764, 0.2207], ["Si", 0.6264, 0.8764, 0.2207], ["Si", 0.2486, 0.9986, 0.1774], ["Si", 0.2486, 0.4986, 0.1774], ["Si", 0.7486, 0.9986, 0.1774], ["Si", 0.7486, 0.4986, 0.1774], ["Ge", 0.0014, 0.2514, 0.1773], ["Ge", 0.0014, 0.7514, 0.1773], ["Ge", 0.5014, 0.2514, 0.1773], ["Ge", 0.5014, 0.7514, 0.1773], ["Ge", 0.1264, 0.1236, 0.133], ["Ge", 0.3736, 0.3764, 0.133], ["Ge", 0.1264, 0.6236, 0.133], ["Ge", 0.3736, 0.8764, 0.133], ["Ge", 0.6264, 0.1236, 0.133], ["Ge", 0.8736, 0.3764, 0.133], ["Ge", 0.6264, 0.6236, 0.133], ["Ge", 0.8736, 0.8764, 0.133], ["Ge", 0.0058, 0.9954, 0.0904], ["Ge", 0.2528, 0.2466, 0.0872], ["Ge", 0.0012, 0.4964, 0.0842], ["Ge", 0.2489, 0.7494, 0.0885], ["Ge", 0.5057, 0.9978, 0.0886], ["Ge", 0.7551, 0.248, 0.0871], ["Ge", 0.5031, 0.4984, 0.09], ["Ge", 0.7561, 0.7417, 0.085], ["Ge", 0.3756, 0.1107, 0.0436], ["Ge", 0.3734, 0.6199, 0.046], ["Ge", 0.8907, 0.1214, 0.0455], ["Ge", 0.869, 0.6057, 0.0346], ["Si", 0.1346, 0.3737, 0.042], ["Si", 0.1241, 0.8717, 0.0463], ["Si", 0.6298, 0.3792, 0.0475], ["Si", 0.6475, 0.8941, 0.0455], ["Si", 0.2358, 0.9974, 0.0027], ["Si", 0.2819, 0.4719, 0.0013], ["Si", 0.7962, 0.9877, 0.9993], ["Si", 0.7316, 0.4724, 0.9911], ["Ge", 0.0401, 0.2178, 0.999], ["Ge", 0.9876, 0.7646, 0.9993], ["Ge", 0.4926, 0.2617, 0.0077], ["Ge", 0.5172, 0.7558, 0.0174], ["O", 0.9661, 0.6273, 0.6469], ["B", 0.9293, 0.6728, 0.7831], ["B", 0.3545, 0.5786, 0.7914], ["O", 0.61, 0.3022, 0.873], ["B", 0.8978, 0.9255, 0.5927], ["Hf", 0.7037, 0.2185, 0.9287], ["B", 0.5815, 0.2187, 0.7035], ["O", 0.4063, 0.225, 0.8639], ["O", 0.8239, 0.731, 0.7931], ["O", 0.2196, 0.2963, 0.585], ["O", 0.7725, 0.3581, 0.9652], ["O", 0.3383, 0.3949, 0.903], ["Hf", 0.834, 0.3126, 0.6631], ["O", 0.439, 0.9941, 0.786], ["O", 0.0606, 0.0281, 0.4882], ["O", 0.5178, 0.0481, 0.4878], ["B", 0.107, 0.1389, 0.4986], ["B", 0.2974, 0.5106, 0.6536], ["Hf", 0.1047, 0.5166, 0.83], ["O", 0.9367, 0.1817, 0.6757], ["O", 0.994, 0.068, 0.8689], ["Hf", 0.4845, 0.7426, 0.8557], ["B", 0.2705, 0.49, 0.9134], ["Hf", 0.0333, 0.2434, 0.887], ["O", 0.2389, 0.6218, 0.787], ["O", 0.8349, 0.2441, 0.8803], ["B", 0.5924, 0.5148, 0.5348], ["B", 0.3522, 0.911, 0.7918], ["B", 0.6269, 0.8971, 0.7139], ["Hf", 0.1223, 0.7374, 0.6392], ["O", 0.7645, 0.2479, 0.6061], ["O", 0.1904, 0.7412, 0.494], ["O", 0.8323, 0.3945, 0.7232], ["O", 0.1307, 0.7437, 0.5785], ["O", 0.0266, 0.41, 0.8691], ["O", 0.9698, 0.7125, 0.5215], ["B", 0.1802, 0.2655, 0.7942], ["O", 0.6239, 0.0762, 0.8977], ["O", 0.2349, 0.9659, 0.544], ["O", 0.7844, 0.0666, 0.8153], ["O", 0.5296, 0.5314, 0.5721], ["O", 0.2536, 0.5273, 0.9551], ["B", 0.4053, 0.5079, 0.7179], ["Hf", 0.9648, 0.0807, 0.7949], ["O", 0.8782, 0.8766, 0.9842], ["O", 0.7197, 0.652, 0.6089], ["O", 0.3464, 0.0354, 0.6298], ["O", 0.2875, 0.9065, 0.9663], ["O", 0.2704, 0.516, 0.5445], ["Hf", 0.1542, 0.7876, 0.7927], ["O", 0.9721, 0.9529, 0.5622], ["O", 0.0839, 0.5319, 0.4735], ["O", 0.1535, 0.2094, 0.4691], ["Hf", 0.4442, 0.8739, 0.6473], ["Hf", 0.5723, 0.1708, 0.5275], ["B", 0.3696, 0.894, 0.9336], ["O", 0.5123, 0.4595, 0.5059], ["O", 0.9467, 0.5584, 0.5771], ["O", 0.1241, 0.9117, 0.8931], ["O", 0.5439, 0.7423, 0.9632], ["O", 0.1923, 0.3832, 0.8022], ["O", 0.6602, 0.9515, 0.7505], ["O", 0.3962, 0.2057, 0.5486], ["O", 0.3519, 0.7959, 0.9076], ["Hf", 0.6632, 0.4915, 0.7323], ["B", 0.8275, 0.3459, 0.7628], ["B", 0.594, 0.6501, 0.9403], ["O", 0.742, 0.3947, 0.7895], ["Hf", 0.2648, 0.1073, 0.5768], ["O", 0.4775, 0.1558, 0.7101], ["O", 0.5055, 0.8904, 0.7054], ["O", 0.1467, 0.1006, 0.9869], ["O", 0.4117, 0.5125, 0.7612], ["B", 0.2359, 0.9973, 0.6504], ["O", 0.5791, 0.9526, 0.623], ["O", 0.3033, 0.4895, 0.697], ["O", 0.3381, 0.8275, 0.8221], ["O", 0.8696, 0.0053, 0.6257], ["O", 0.6857, 0.2496, 0.4894], ["O", 0.6508, 0.6178, 0.7753], ["O", 0.3792, 0.3698, 0.9977], ["Hf", 0.8125, 0.676, 0.5491], ["O", 0.2122, 0.0479, 0.6924], ["O", 0.5779, 0.653, 0.8986], ["O", 0.0017, 0.2561, 0.9481], ["O", 0.9881, 0.8425, 0.6673], ["O", 0.067, 0.3901, 0.5423], ["O", 0.0881, 0.2024, 0.8133], ["O", 0.6319, 0.7912, 0.8168], ["B", 0.5226, 0.2345, 0.8537], ["O", 0.5113, 0.5287, 0.6976], ["B", 0.7042, 0.7096, 0.7941], ["O", 0.4681, 0.7078, 0.6358], ["O", 0.3822, 0.4592, 0.6277], ["O", 0.7617, 0.0822, 0.9643], ["Hf", 0.7032, 0.0713, 0.6213], ["O", 0.7133, 0.8519, 0.6879], ["O", 0.7276, 0.7636, 0.5023], ["O", 0.211, 0.5863, 0.6415], ["O", 0.668, 0.4051, 0.6367], ["O", 0.5715, 0.1686, 0.8196], ["O", 0.9429, 0.4209, 0.6356], ["O", 0.8955, 0.8856, 0.4601], ["B", 0.5379, 0.9954, 0.8984], ["O", 0.0628, 0.7216, 0.9531], ["Hf", 0.6214, 0.9853, 0.8085], ["Hf", 0.5756, 0.5706, 0.6344], ["O", 0.2197, 0.5652, 0.885], ["Hf", 0.095, 0.8599, 0.531], ["O", 0.8863, 0.3729, 0.4617], ["O", 0.9952, 0.0218, 0.7395], ["O", 0.2614, 0.9171, 0.7621], ["O", 0.4589, 0.9755, 0.9315], ["O", 0.1087, 0.1765, 0.5407], ["Hf", 0.0149, 0.025, 0.6764], ["O", 0.5498, 0.2364, 0.9584], ["O", 0.8425, 0.8163, 0.5954], ["O", 0.2112, 0.2295, 0.8921], ["B", 0.1275, 0.2994, 0.5559], ["O", 0.5255, 0.9253, 0.863], ["O", 0.0974, 0.7099, 0.8474], ["O", 0.9587, 0.5619, 0.797], ["O", 0.6695, 0.1753, 0.6759], ["O", 0.0681, 0.9366, 0.8203], ["O", 0.602, 0.3213, 0.7246], ["O", 0.1362, 0.035, 0.6252], ["O", 0.3613, 0.3493, 0.4618], ["Hf", 0.1678, 0.7442, 0.9042], ["B", 0.6661, 0.3235, 0.6042], ["Hf", 0.741, 0.2453, 0.828], ["O", 0.5757, 0.3063, 0.577], ["O", 0.013, 0.7397, 0.7617], ["Hf", 0.8155, 0.7367, 0.6562], ["O", 0.2582, 0.2034, 0.7688], ["O", 0.7067, 0.5378, 0.529], ["O", 0.6741, 0.0735, 0.5608], ["Hf", 0.3816, 0.4024, 0.5664], ["O", 0.8801, 0.2469, 0.7788], ["O", 0.4188, 0.6049, 0.8266], ["O", 0.2508, 0.8624, 0.6552], ["B", 0.317, 0.2825, 0.8864], ["Hf", 0.1003, 0.5692, 0.5335], ["O", 0.6554, 0.564, 0.9622], ["B", 0.9523, 0.5304, 0.6191], ["O", 0.3762, 0.8663, 0.4606], ["Hf", 0.3385, 0.0841, 0.7363], ["B", 0.0643, 0.9708, 0.8629], ["O", 0.7245, 0.5992, 0.6862]]}, "structure_after_r2scan": {"lattice_angstrom": [[11.229, 0.0, 0.0], [0.0, 11.229, 0.0], [0.0, 0.0, 31.658]], "sites_fractional": [["Ge", 0.9916, 0.9908, 0.4344], ["Ge", 0.2525, 0.2631, 0.4315], ["Ge", 0.9853, 0.4753, 0.4374], ["Ge", 0.2563, 0.7752, 0.4409], ["Ge", 0.4735, 0.9766, 0.4385], ["Ge", 0.7604, 0.2854, 0.4429], ["Ge", 0.4688, 0.4603, 0.4478], ["Ge", 0.7769, 0.7884, 0.4486], ["Ge", 0.3674, 0.1154, 0.3944], ["Ge", 0.3651, 0.6167, 0.4047], ["Ge", 0.8628, 0.1319, 0.3999], ["Ge", 0.8663, 0.6283, 0.4031], ["Si", 0.1215, 0.3802, 0.3908], ["Si", 0.1289, 0.8791, 0.3928], ["Si", 0.6223, 0.3849, 0.3985], ["Si", 0.6318, 0.8797, 0.4007], ["Si", 0.2468, 0.9987, 0.3504], ["Si", 0.2508, 0.5028, 0.3534], ["Si", 0.7476, 0.0003, 0.355], ["Si", 0.7473, 0.5053, 0.3555], ["Ge", 0.9971, 0.2462, 0.3534], ["Ge", 0.9972, 0.7467, 0.3554], ["Ge", 0.5015, 0.2506, 0.3554], ["Ge", 0.5021, 0.7457, 0.3589], ["Ge", 0.1264, 0.1236, 0.3104], ["Ge", 0.3736, 0.3764, 0.3104], ["Ge", 0.1264, 0.6236, 0.3104], ["Ge", 0.3736, 0.8764, 0.3104], ["Ge", 0.6264, 0.1236, 0.3104], ["Ge", 0.8736, 0.3764, 0.3104], ["Ge", 0.6264, 0.6236, 0.3104], ["Ge", 0.8736, 0.8764, 0.3104], ["Ge", 0.0014, 0.9986, 0.265], ["Ge", 0.2486, 0.2514, 0.265], ["Ge", 0.0014, 0.4986, 0.265], ["Ge", 0.2486, 0.7514, 0.265], ["Ge", 0.5014, 0.9986, 0.265], ["Ge", 0.7486, 0.2514, 0.265], ["Ge", 0.5014, 0.4986, 0.265], ["Ge", 0.7486, 0.7514, 0.265], ["Ge", 0.3736, 0.1236, 0.2207], ["Ge", 0.3736, 0.6236, 0.2207], ["Ge", 0.8736, 0.1236, 0.2207], ["Ge", 0.8736, 0.6236, 0.2207], ["Si", 0.1264, 0.3764, 0.2207], ["Si", 0.1264, 0.8764, 0.2207], ["Si", 0.6264, 0.3764, 0.2207], ["Si", 0.6264, 0.8764, 0.2207], ["Si", 0.2486, 0.9986, 0.1774], ["Si", 0.2486, 0.4986, 0.1774], ["Si", 0.7486, 0.9986, 0.1774], ["Si", 0.7486, 0.4986, 0.1774], ["Ge", 0.0014, 0.2514, 0.1773], ["Ge", 0.0014, 0.7514, 0.1773], ["Ge", 0.5014, 0.2514, 0.1773], ["Ge", 0.5014, 0.7514, 0.1773], ["Ge", 0.1264, 0.1236, 0.133], ["Ge", 0.3736, 0.3764, 0.133], ["Ge", 0.1264, 0.6236, 0.133], ["Ge", 0.3736, 0.8764, 0.133], ["Ge", 0.6264, 0.1236, 0.133], ["Ge", 0.8736, 0.3764, 0.133], ["Ge", 0.6264, 0.6236, 0.133], ["Ge", 0.8736, 0.8764, 0.133], ["Ge", 0.0039, 0.9972, 0.0902], ["Ge", 0.2522, 0.2468, 0.0873], ["Ge", 0.9994, 0.4975, 0.0841], ["Ge", 0.2478, 0.7503, 0.0886], ["Ge", 0.5039, 0.9993, 0.0889], ["Ge", 0.7531, 0.2497, 0.0875], ["Ge", 0.502, 0.4998, 0.0899], ["Ge", 0.755, 0.7415, 0.085], ["Ge", 0.3736, 0.1115, 0.0429], ["Ge", 0.3696, 0.6193, 0.0444], ["Ge", 0.8873, 0.1238, 0.0449], ["Ge", 0.8661, 0.6065, 0.0333], ["Si", 0.1325, 0.373, 0.0419], ["Si", 0.1218, 0.8722, 0.0459], ["Si", 0.6252, 0.378, 0.0469], ["Si", 0.6465, 0.8961, 0.0454], ["Si", 0.2306, 0.0004, 0.0027], ["Si", 0.2797, 0.4689, 0.0007], ["Si", 0.7935, 0.989, 0.9989], ["Si", 0.7251, 0.4733, 0.9912], ["Ge", 0.0378, 0.219, 0.9989], ["Ge", 0.9844, 0.7676, 0.9994], ["Ge", 0.4881, 0.2629, 0.0069], ["Ge", 0.5167, 0.7556, 0.0175], ["O", 0.9409, 0.6317, 0.6479], ["B", 0.9225, 0.6782, 0.7847], ["B", 0.3467, 0.5848, 0.7911], ["O", 0.6019, 0.3058, 0.8743], ["B", 0.8823, 0.9287, 0.5887], ["Hf", 0.7015, 0.2197, 0.929], ["B", 0.5666, 0.2151, 0.6991], ["O", 0.3982, 0.2275, 0.8656], ["O", 0.817, 0.7372, 0.7945], ["O", 0.1999, 0.294, 0.5861], ["O", 0.7681, 0.3615, 0.964], ["O", 0.3278, 0.4018, 0.9008], ["Hf", 0.7902, 0.3122, 0.6668], ["O", 0.4293, 0.0021, 0.7865], ["O", 0.0603, 0.0338, 0.4847], ["O", 0.5005, 0.0585, 0.4832], ["B", 0.1008, 0.1435, 0.4984], ["B", 0.2764, 0.5186, 0.6536], ["Hf", 0.0991, 0.5238, 0.8319], ["O", 0.8929, 0.1781, 0.6762], ["O", 0.9842, 0.0727, 0.8684], ["Hf", 0.4775, 0.7472, 0.8562], ["B", 0.2623, 0.4964, 0.9134], ["Hf", 0.0242, 0.2491, 0.8872], ["O", 0.2318, 0.6276, 0.7868], ["O", 0.8285, 0.2518, 0.8789], ["B", 0.5684, 0.5234, 0.5347], ["B", 0.344, 0.9173, 0.792], ["B", 0.6089, 0.9162, 0.7125], ["Hf", 0.0995, 0.7398, 0.6387], ["O", 0.7331, 0.2439, 0.6068], ["O", 0.1726, 0.7597, 0.4866], ["O", 0.8275, 0.4146, 0.725], ["O", 0.1095, 0.7438, 0.5778], ["O", 0.0235, 0.4186, 0.8714], ["O", 0.9553, 0.7018, 0.5208], ["B", 0.1682, 0.2731, 0.7956], ["O", 0.6203, 0.0795, 0.8953], ["O", 0.2156, 0.964, 0.5452], ["O", 0.7736, 0.0763, 0.8137], ["O", 0.5034, 0.5401, 0.5717], ["O", 0.2437, 0.5274, 0.9554], ["B", 0.3925, 0.5115, 0.7176], ["Hf", 0.9534, 0.0906, 0.7945], ["O", 0.8754, 0.8785, 0.9835], ["O", 0.6945, 0.6641, 0.6086], ["O", 0.329, 0.0367, 0.6297], ["O", 0.2831, 0.9098, 0.9658], ["O", 0.2484, 0.5124, 0.5454], ["Hf", 0.1461, 0.7944, 0.7927], ["O", 0.9506, 0.9537, 0.5561], ["O", 0.078, 0.5252, 0.4771], ["O", 0.156, 0.2224, 0.4735], ["Hf", 0.4253, 0.8769, 0.6462], ["Hf", 0.5517, 0.1794, 0.5233], ["B", 0.3675, 0.8988, 0.934], ["O", 0.4922, 0.4718, 0.5042], ["O", 0.9187, 0.5573, 0.5795], ["O", 0.1233, 0.9216, 0.8909], ["O", 0.5443, 0.7455, 0.9632], ["O", 0.1865, 0.3901, 0.8034], ["O", 0.6452, 0.962, 0.7502], ["O", 0.3755, 0.2059, 0.5476], ["O", 0.35, 0.8016, 0.9076], ["Hf", 0.6523, 0.5013, 0.7321], ["B", 0.8163, 0.3599, 0.7631], ["B", 0.5882, 0.6507, 0.9401], ["O", 0.7216, 0.4011, 0.7884], ["Hf", 0.2471, 0.1059, 0.577], ["O", 0.4573, 0.1879, 0.7148], ["O", 0.4874, 0.9201, 0.7028], ["O", 0.1433, 0.1025, 0.985], ["O", 0.4041, 0.5174, 0.7608], ["B", 0.217, 0.0008, 0.6514], ["O", 0.5594, 0.9327, 0.6151], ["O", 0.2874, 0.5111, 0.6974], ["O", 0.3315, 0.8325, 0.8219], ["O", 0.8527, 0.0098, 0.6206], ["O", 0.6749, 0.253, 0.4869], ["O", 0.6438, 0.6331, 0.7721], ["O", 0.3773, 0.3693, 0.992], ["Hf", 0.7949, 0.6785, 0.5488], ["O", 0.2009, 0.0534, 0.6928], ["O", 0.5708, 0.6542, 0.8983], ["O", 0.9926, 0.2545, 0.9482], ["O", 0.9657, 0.8503, 0.6662], ["O", 0.039, 0.3847, 0.5468], ["O", 0.0735, 0.2144, 0.8146], ["O", 0.6241, 0.7992, 0.8168], ["B", 0.5138, 0.2391, 0.8552], ["O", 0.4992, 0.5117, 0.6966], ["B", 0.697, 0.7199, 0.7939], ["O", 0.4421, 0.7059, 0.6431], ["O", 0.3578, 0.4604, 0.6282], ["O", 0.7589, 0.0795, 0.9623], ["Hf", 0.6795, 0.061, 0.6166], ["O", 0.6914, 0.8666, 0.6856], ["O", 0.7233, 0.767, 0.4994], ["O", 0.185, 0.5865, 0.64], ["O", 0.641, 0.4098, 0.6322], ["O", 0.5608, 0.1775, 0.8195], ["O", 0.898, 0.4246, 0.639], ["O", 0.907, 0.8777, 0.4591], ["B", 0.5332, 0.9998, 0.8982], ["O", 0.057, 0.73, 0.9516], ["Hf", 0.61, 0.9937, 0.809], ["Hf", 0.5553, 0.5753, 0.6337], ["O", 0.216, 0.5764, 0.8854], ["Hf", 0.0785, 0.8566, 0.5282], ["O", 0.8844, 0.3702, 0.4602], ["O", 0.9818, 0.0329, 0.7388], ["O", 0.254, 0.9219, 0.7619], ["O", 0.4572, 0.9801, 0.9322], ["O", 0.0896, 0.175, 0.5409], ["Hf", 0.9905, 0.0321, 0.6751], ["O", 0.548, 0.2317, 0.9581], ["O", 0.8292, 0.8184, 0.5936], ["O", 0.2019, 0.2342, 0.8925], ["B", 0.1057, 0.2952, 0.5581], ["O", 0.5158, 0.9299, 0.863], ["O", 0.0915, 0.7189, 0.8475], ["O", 0.9518, 0.5683, 0.7993], ["O", 0.6229, 0.1454, 0.6696], ["O", 0.0609, 0.946, 0.8187], ["O", 0.6334, 0.313, 0.7116], ["O", 0.1165, 0.0433, 0.6264], ["O", 0.3707, 0.3385, 0.4578], ["Hf", 0.1636, 0.7554, 0.9042], ["B", 0.642, 0.3251, 0.601], ["Hf", 0.73, 0.2537, 0.8279], ["O", 0.5559, 0.3157, 0.5714], ["O", 0.0051, 0.7435, 0.7621], ["Hf", 0.7943, 0.7469, 0.6553], ["O", 0.2401, 0.2061, 0.7695], ["O", 0.6834, 0.5461, 0.5296], ["O", 0.6456, 0.0767, 0.5571], ["Hf", 0.3607, 0.4018, 0.5675], ["O", 0.8692, 0.2603, 0.7791], ["O", 0.4132, 0.6113, 0.8258], ["O", 0.2268, 0.8658, 0.654], ["B", 0.3078, 0.287, 0.887], ["Hf", 0.0758, 0.5597, 0.5376], ["O", 0.6464, 0.5626, 0.9621], ["B", 0.9189, 0.5312, 0.6221], ["O", 0.3828, 0.8587, 0.4564], ["Hf", 0.3253, 0.0911, 0.7367], ["B", 0.0581, 0.979, 0.8615], ["O", 0.7042, 0.6072, 0.6854]]}, "definitions": "The barrier for holes is the channel's valence edge less the insulator's, and that for electrons is the insulator's conduction edge less the channel's. By our own rule, the glass's valence edge passes over one filled level for every 20 anions, which in oxides usually puts it 0.2 to 0.7 eV under the highest, and with nitrogen can put it further. Its conduction edge passes over up to as many empty levels that are spread over fewer than ten atoms.", "run_times": ["r²SCAN and HSE06 on the channel's crystal in our DFT code (8 atoms): 227 s on 16 vCPUs (AMD EPYC).", "melt, quench and vibrations of the glass with PET-MAD, 6 runs (110 atoms): 899 to 1,088 s each on 4 vCPUs (Intel Xeon).", "r²SCAN relaxation of the glass in our DFT code, 6 runs (110 atoms): 247 to 1,365 s each on 16 vCPUs (AMD EPYC, Intel Xeon).", "levels of the glass in our DFT code, once with HSE06 and twice with dielectric-dependent PBE0, 6 runs (110 atoms): 320 to 625 s each on 16 vCPUs (AMD EPYC, Intel Xeon).", "melt and quench of the insulator on the channel with PET-MAD, 10 runs (236 atoms): 1,027 to 1,796 s each on 16 vCPUs (AMD EPYC).", "r²SCAN relaxation of the stack in our DFT code, 10 runs (236 atoms): 247 to 826 s each on 16 vCPUs (AMD EPYC, Intel Xeon)."]}